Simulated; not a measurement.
{"formula": "CaSb2O6", "space_group": "P-31m", "property": "pair of antisites", "of": {"defect": "Ca and Sb on each other's sites", "charge": 0}, "method": {"name": "r²SCAN supercell, relaxed in a fixed cell", "program": "dft", "known_error": "It wasn't checked against measurement; in our tests larger cells changed it by up to 0.52 eV, and may change it by more where the two atoms aren't neighbours or leave their sites."}, "notes": ["Two nearby atoms of unlike elements, from among Ca and Sb, were exchanged in a supercell of 72 atoms that repeats every 10.1 Å, and all atoms were relaxed in the fixed cell.", "Only the neutral defect was calculated, though in a crystal with a gap a charged one may cost less.", "The values leave out spin–orbit coupling.", "The remaining notes are on the crystal's structure and ground state.", "The gap in r²SCAN is typically 20 to 30% too narrow, by our tests."], "caution": "Some of these results are doubtful; see the notes after them.", "values": {"energy_to_exchange_two_nearby_atoms_eV": 6.63}, "structure": {"cell": {"a": 5.257, "c": 5.032}, "sites": [["Ca", "1a", 0, 0, 0], ["Sb", "2d", "1/3", "2/3", 0.5], ["O", "6k", 0.3682, 0, 0.2832]], "relaxed_in": "r²SCAN", "starting_structure": "a measured one from the Crystallography Open Database"}, "ground_state": {"method": "r²SCAN", "program": "dft", "energy_above_hull_meV_per_atom": 0, "magnetic_order": "none"}, "notes_on_the_results": {"notes": ["The pair is Ca–Sb (3.94 Å), whose exchange takes 6.63 eV.", "The mean distance to the atoms that were nearest to each site goes from 2.40 to 2.11 Å with Sb on Ca's site (6 O, which end at 1.94 to 2.21 Å) and from 1.99 to 2.25 Å with Ca on Sb's site (6 O, which end at 2.21 to 2.37 Å). The distances that shorten by 0.4 Å or more, to under 3.6 Å, are 1 O–Sb from 2.40 to 1.94 Å, 3 O–O from 3.38 to 2.90 Å and 4 O–O from 3.45 to 3.01 Å.", "The crystal's gap in r²SCAN is 3.66 eV, and the swap leaves 22.0 electrons in it, about 0.8 eV above the valence band (from 0.2 to 1.3 eV in this cell), and 2.0 empty states in it, about 2.8 eV above the valence band. Further filled levels lie up to about 0.2 eV above the valence band.", "One Ca lies 6.6 Å away, about as far as the supercell reaches, yet its bond to one O, which is 4.9 Å from the defect, goes from 2.40 to 2.62 Å. So the distortion may be that of the defect and its copies together, and a lone one's may differ. A learned potential (PET-OMat) gave DFT its first guess, and found no other low minimum by pushing the atoms around this pair, leaving aside any in which it goes back."]}, "run_times": {"this_property": ["The learned potential PET-OMat, relaxations of a supercell with an antisite pair (72 atoms, 1 defect position): 62 s on 16 vCPUs (Intel Xeon).", "r²SCAN relaxation in a fixed cell, 2 runs (72 atoms, 2×2×2 k-mesh, 5 steps): 29 to 40 s each on 16 vCPUs (AMD EPYC).", "r²SCAN single point, 3 runs (72 atoms): from 34 s (2×2×2 k-mesh, spin-polarised) to 53 s (3×3×3 k-mesh) on 16 vCPUs (AMD EPYC), summing to 2.1 min.", "r²SCAN single point (9 atoms, 6×6×6 k-mesh): 9 s on 4 vCPUs (AMD EPYC).", "Together these used 69 vCPU-minutes.", "Its runs, timed or not, include those on the perfect crystal."]}}